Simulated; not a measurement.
{"formula": "Ag2GaBSe4", "space_group": "I-4", "property": "surface energy and band edges", "of": {"face": "(1 0 2)", "terminations": ["half a plane of Se, with 2 Se at 1.45 Å beneath it as cut", "half a plane of Se, with Ag2GaBSe at 0.30 Å beneath it as cut"]}, "method": {"name": "r²SCAN on a slab", "program": "dft"}, "notes": ["The cut leaves half of one plane on each side, and a face that ends in a whole plane can have very different values.", "The cut breaks 5.5 Ag–Se (2.62 to 2.70 Å), 2.7 Ga–Se (2.43 Å) and 1.6 B–Se (2.08 Å) bonds per nm², for the two new faces together.", "The slab's two sides differ, so its energy and stress are their means, and any pair of numbers is in the order of the terminations.", "The slab is bare and stoichiometric. A learned potential (PET-OMat) chose its cut.", "The remaining notes are on the crystal's structure and ground state.", "r²SCAN puts Cu's and Ag's filled d levels too high, so such a compound's gap is typically 0.6 to 1.1 eV too narrow, and can close."], "caution": "Some of these results are doubtful; see the notes after them.", "values": {"mean_surface_energy_J_per_m2": null, "ionisation_energy_eV": null, "electron_affinity_eV": null}, "structure": {"cell": {"a": 5.883, "c": 10.154}, "sites": [["Ag", "2a", 0, 0, 0], ["Ag", "2c", 0, 0.5, 0.25], ["Ga", "2b", 0, 0, 0.5], ["B", "2d", 0, 0.5, 0.75], ["Se", "8g", 0.1935, 0.2786, 0.6366]], "relaxed_in": "r²SCAN", "starting_structure": "a calculated one from the Alexandria database", "slab": {"atoms": 144, "thickness_A": 17.3, "surface_cell": {"a": 5.88, "b": 31.09, "gamma": 90.0}}}, "ground_state": {"method": "r²SCAN", "program": "dft", "energy_above_hull_meV_per_atom": 29, "magnetic_order": "none"}, "notes_on_the_results": {"notes": ["As cut, the slab has an electric field inside, from a polar cut or from charge that passes between its sides, and it wasn't relaxed. Another termination of this face needn't have one. Such a field tilts a slab's levels, and makes its energy depend on its thickness. So its figures are unreliable, and none is given as a value."], "on_the_method": {"known_error": "None applies, since it gives no value."}}, "run_times": {"this_property": ["The learned potential PET-OMat, first guess at the structure, which DFT may not use (8 atoms): 9 s on 4 vCPUs (AMD EPYC).", "The learned potential PET-OMat, screening and relaxations of candidate slabs, 3 runs (at most 128 atoms): from 83 s (1 face) to 5.7 min (14 faces) on 16 vCPUs (AMD EPYC), summing to 9.2 min.", "r²SCAN single point, 15 runs: from 23 s (48 atoms, 3 k-points, cell with vacuum) to 12 min (144 atoms, 20 k-points, cell with vacuum) on 16 vCPUs, summing to 28 min.", "r²SCAN single point, 8 runs: from 15 s (8 atoms, 96 k-points) to 45 s (16 atoms, 52 k-points) on 4 vCPUs, summing to 3.7 min.", "r²SCAN relaxation in a fixed cell, 7 runs (cell with vacuum): from 16 s (24 atoms, 9 k-points, 5 steps) to 2.5 min (72 atoms, 6 k-points, 6 steps) on 16 vCPUs (AMD EPYC), summing to 5.5 min.", "r²SCAN relaxation in a fixed cell (48 atoms, 6 k-points, cell with vacuum, 6 steps): 6 s on one H100 GPU.", "r²SCAN single point with band energies, 4 runs (cell with vacuum): from 60 s (32 atoms, 16 k-points, bands at 29 k-points) to 4.1 min (72 atoms, 8 k-points, bands at 22 k-points) on 16 vCPUs (AMD EPYC), summing to 8.0 min.", "r²SCAN single point with band energies, 2 runs (8 atoms, bands at 1 k-point): 8 s (4×4×4 k-mesh) and 9 s (5×5×5 k-mesh) on 4 vCPUs (AMD EPYC).", "HSE06 single point with band energies (8 atoms, 5×5×5 k-mesh, bands at 1 k-point): 50 s on 16 vCPUs (AMD EPYC).", "HSE06 single point, 4 runs (cell with vacuum): from 5.6 min (24 atoms, 6 k-points) to 24 min (48 atoms, 3 k-points) on 16 vCPUs (AMD EPYC), summing to 44 min.", "Together these used 26 vCPU-hours and 6 s of an H100.", "These runs were for 5 cuts of its faces together."]}}